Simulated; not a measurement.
{"formula": "LaPdSi2", "space_group": "Cmcm", "property": "optical response and colour of a metal", "method": {"name": "r²SCAN", "program": "dft", "known_error": "In our tests on 21 metals, its reflectance near 633 nm missed the measured one by 4 percentage points in the median, but by 19 to 28 in copper, TiN and AuAl₂, and in an earlier test by 38 in VN."}, "notes": ["The spectrum is that of independent particles, without local fields or spin–orbit coupling. The free electrons' damping isn't calculated, but taken as 0.1 eV. The transitions between bands are smeared by 0.1 eV, and their lifetimes, which would smooth peaks and dips, are left out.", "A reflectance is a flat surface's at normal incidence, and the colour is that of its mirror reflection in daylight. They and ε are means over polarisations. The film is free-standing and has that mean ε, and the sunlight is AM1.5G. The sphere is far smaller than the wavelength, and a value for a range is a mean over photon energy.", "r²SCAN misplaces the f levels of La, so the transitions from or to them are unreliable.", "The lowest plasmon is taken as the first energy at which ε₁ rises through zero with an ε₂ under 2, or under 5 if that zero is sharp. The strongest peak of energy loss can lie far higher. Over 8 eV ε₁ often grazes zero, so the plasmon can be many eV wide, and another zero could have counted. Its energy hasn't been tested against measurement."], "values": {"unscreened_plasma_energy_of_free_electrons_eV": 4.47, "least_unscreened_plasma_energy_over_polarisations_eV": 3.42, "polarisation_of_plasmon_and_onset": "along a", "lowest_plasmon_eV": 15.11, "interband_onset_eV": null, "reflectance_percent": {"450 nm": 45, "550 nm": 49, "633 nm": 53, "650 nm": 53}, "permittivity_at_633_nm": {"ε1": -1.1, "ε2": 16}, "interband_ε2": {"0.5 eV": 46, "0.75 eV": 29, "1 eV": 24, "1.25 eV": 21, "1.5 eV": 19, "2 eV": 15, "3 eV": 11, "5 eV": 7.5}, "plasmonic_quality_−ε1/ε2_at_633_nm": 0.07, "colour_CIELAB": {"L*": 76, "a*": 1, "b*": 4, "C*": 5}, "sunlight_absorbed_by_an_opaque_piece_percent": 44, "daylight_through_a_10_nm_film_percent": 30, "width_of_hyperbolic_range_eV": 0.0, "absorption_of_a_small_sphere_in_water_um2_per_um3": {"400 to 700 nm": 18, "700 to 1350 nm": 6.5}, "mean_interband_ε2_from_800_to_2500_nm": 26}, "structure": {"cell": {"a": 4.344, "b": 17.101, "c": 4.243}, "sites": [["La", "4c", 0, 0.1055, 0.25], ["Pd", "4c", 0, 0.3199, 0.25], ["Si", "4c", 0, 0.464, 0.25], ["Si", "4c", 0, 0.7506, 0.25]], "relaxed_in": "r²SCAN", "starting_structure": "a calculated one from the Alexandria database"}, "ground_state": {"method": "r²SCAN", "program": "dft", "energy_above_hull_meV_per_atom": 16, "magnetic_order": "none"}, "notes_on_the_results": {"notes": ["The free electrons' plasma energy is 4.47 eV (4.9 along a, 3.4 along b and 4.9 along c). The plasmon is given for light polarised along a, where the crystal conducts best. That polarisation's ε₁ first rises through zero at 2.46 eV, but with an ε₂ of 11 that is too damped to count as a plasmon. The lowest zero that is sharp, or has little loss, is the plasmon at 15.11 eV.", "For light polarised along a, the ε₂ of the transitions between bands is already over 1 at 0.3 eV, the lowest energy that is looked at, so no onset is given. A clear window, in which it stays under 1 just above the plasmon, is looked for only where the plasmon lies under 5 eV.", "At 633 nm, by axis, ε is −2.1 + 16i along a, 4.8 + 17i along b and −5.9 + 15i along c. Depending on the polarisation, it reflects 53% along a, 47% along b and 58% along c, a contrast of 11 points.", "The absorption of a small sphere of it in water has no strong, clear peak between 0.5 and 5 eV, but rises to 58 μm² per μm³ by 5 eV. The sphere's plasmon needs ε₁ near −3.5 and a small ε₂.", "From 1.10 eV to 6.51 eV, ε₁ is negative for one polarisation and positive for another. But to count as hyperbolic it has to be larger in size than ε₂ in both, and no such range is 0.05 eV wide. Within that stretch it comes nearest at 1.33 eV, where ε is −3.0 + 20i along a, 7.1 + 17i along b and −14 + 26i along c."]}, "run_times": {"this_property": ["r²SCAN single point with independent-particle optics (8 atoms, 384 k-points, 192-point k-mesh for the optics, 118 bands, k·p interpolation between the k-points): 74 s on 4 vCPUs (AMD EPYC)."]}}